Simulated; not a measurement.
{"formula": "LuMnSi", "space_group": "Pnma", "property": "electric field gradients and quadrupole couplings", "method": {"name": "r²SCAN", "program": "dft", "known_error": "In our tests on 74 crystals, none a known magnet or with a U, 83 quadrupole couplings lay typically 10% from the measured ones, but small ones can be far off, and in four salts with nearly degenerate d orbitals Fe's Mössbauer splittings were mostly 1.6 to 3 times too large."}, "notes": ["The gradients are for atoms at rest. Vzz is the tensor's principal value of largest size. A coupling is the size of eQVzz/h, for the isotope's tabulated quadrupole moment Q (Stone, IAEA, INDC(NDS)-0833, 2021).", "Spin–orbit coupling is left out, which can move the gradients at and beside Lu. In our tests it moved some heavy elements' by next to nothing, and Bi's in Bi₂Se₃ by over half.", "The gradients are those of the magnetic state, whose order, uneven filling of the orbitals or slight distortion can give a site a gradient or an asymmetry that the structure's symmetry forbids. Where it makes a site's atoms differ, the largest is given. An NQR line leaves out the hyperfine field of that order, which would split it.", "The remaining notes are on the crystal's structure and ground state.", "r²SCAN can give a metal moments that are too large, or that the real one lacks, and can choose the wrong order.", "r²SCAN's large moments on Mn made several metals' volumes over 5% too large in our tests."], "caution": "Some of these results are doubtful; see the notes after them.", "values": {"sites": {"Lu": {"Vzz_1e21_V_per_m2": -3.93, "asymmetry": 0.63, "isotope": "175Lu", "quadrupole_coupling_size_MHz": 331, "highest_NQR_line_MHz": 68.0}, "Mn": {"Vzz_1e21_V_per_m2": 2.24, "asymmetry": 0.69, "Vzz_axis": "at 87° to its shortest bond (to Si)", "isotope": "55Mn", "quadrupole_coupling_size_MHz": 17.9, "highest_NQR_line_MHz": 4.98}, "Si": {"Vzz_1e21_V_per_m2": 1.44, "asymmetry": 0.59}}}, "structure": {"cell": {"a": 6.79, "b": 4.017, "c": 7.851}, "sites": [["Lu", "4c", 0.0223, 0.25, 0.1825], ["Mn", "4c", 0.1443, 0.25, 0.5633], ["Si", "4c", 0.2742, 0.25, 0.8816]], "relaxed_in": "r²SCAN", "starting_structure": "a measured one from the Crystallography Open Database"}, "ground_state": {"method": "r²SCAN", "program": "dft", "energy_above_hull_meV_per_atom": 0, "magnetic_order": "antiferromagnetic"}, "notes_on_the_results": {"notes": ["By Löwdin's projections, Mn's d orbitals hold 5.60 electrons, and dxy + dx²−y² − (dxz + dyz)/2 − dz² is +0.12, with z along the axis of Vzz. These counts move charge from anions to cations, so they compare only between sites with like neighbours, and to about 0.03 electron. A positive imbalance makes Vzz more positive, but uneven p orbitals, which aren't counted, often outweigh it.", "At Lu and Si, a coarser mesh of k-points may change the gradient by up to a quarter, or by 0.04 × 10²¹ V/m² where it is small."]}, "run_times": {"this_property": ["r²SCAN single point with electric field gradients, 2 runs (12 atoms, spin-polarised): 75 s (420 k-points) and 1.9 min (896 k-points) on 16 vCPUs (AMD EPYC).", "r²SCAN single point (12 atoms, 420 k-points, spin-polarised): 94 s on 16 vCPUs (AMD EPYC).", "Together these used 76 vCPU-minutes."]}}